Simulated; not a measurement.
{"material": "amorphous Hf₀.₆Si₀.₄O₂ on GaSb", "family": "amorphous insulators on silicon, germanium and other cubic channels", "design": {"channel": "GaSb", "host": "Hf", "guest": "Si", "share": 0.4, "nitrogen": 0}, "what": "one cell of amorphous Hf₀.₆Si₀.₄O₂", "formula": "Hf21O70Si14", "method": "Quenched from the melt with the learned potential PET-MAD, which also gave the vibrations, and relaxed with its cell in r²SCAN (our DFT code). The gap with vibrations is from one snapshot, so its difference from the gap at rest is noisy. A gap is at Γ. It passes over one filled level for every 20 anions, and up to as many empty ones that are spread over fewer than ten atoms. The optical permittivity is from r²SCAN in VASP.", "check_against_measurements": {"summary": "This method failed its check, against internal photoemission from one group on 12 channels and photoemission from seven groups on silicon. Between channels, a change in the insulator's conduction edge over the channel's valence edge was 0.68 eV off (root mean square), where 0.5 was allowed and predicting no change gives 0.70. A change of insulator was 0.69 eV off for electrons, against 0.64, and 0.87 for holes, against 0.92. Without silica, both were about twice as far off as predicting no change. Against internal photoemission, the conduction edges of insulators other than silica lay 0.5 eV too low on silicon, on average, and 0.5 eV too high on germanium. Barriers for holes were 0.7 eV too high on average, and Al₂O₃'s and HfO₂'s on silicon 0.9 to 2.3 eV too high. Nine of the alloy channels weren't compared, SiGe among them. The channel's gap, which the barrier for electrons subtracts, is unchecked, as are the density, the permittivity and the bonds.", "properties": {}}, "caveats": ["By our own rule, a cell is partly crystallised if its cations' strongest Bragg peak is over half a perfect crystal's. Glassy ones have 0.15 to 0.4 of it, and some lie between.", "The hybrid's gaps of these glasses can miss those of real films by about 2 eV either way. Silica's is 9.9 eV against a measured 8.9 (Afanas'ev and Stesmans, 2000)."], "quench_ps": 13.8, "partly_crystallised": false, "density_g_cm3": 5.402, "optical_permittivity_zz": 2.932, "gap_ev": {"r2scan": 5.252, "hse06": 6.335, "dielectric_dependent_pbe0": 7.976, "dielectric_dependent_pbe0_with_vibrations": 7.633}, "cations": {"Hf": {"anions_around": 5.524, "median_bond_angstrom": 2.082}, "Si": {"anions_around": 4.0, "median_bond_angstrom": 1.626}}, "largest_force_left_ev_angstrom": 0.062, "structure_from_learned_potential": {"lattice_angstrom": [[11.731, 0.0, 0.0], [0.0, 11.731, 0.0], [0.0, 0.0, 11.731]], "sites_fractional": [["O", 0.1483, 0.4706, 0.559], ["O", 0.8425, 0.0785, 0.0049], ["O", 0.688, 0.2833, 0.8923], ["O", 0.2872, 0.9006, 0.9766], ["O", 0.1181, 0.6584, 0.3771], ["O", 0.5123, 0.3293, 0.489], ["Hf", 0.3743, 0.2646, 0.7466], ["Hf", 0.6524, 0.6639, 0.8136], ["Si", 0.561, 0.4494, 0.4537], ["Hf", 0.7864, 0.4471, 0.9302], ["Hf", 0.5192, 0.0277, 0.683], ["Hf", 0.2752, 0.9669, 0.5548], ["Hf", 0.791, 0.093, 0.1601], ["O", 0.3007, 0.6534, 0.521], ["O", 0.8862, 0.2199, 0.2092], ["O", 0.0001, 0.6892, 0.7688], ["Hf", 0.0447, 0.9629, 0.6668], ["O", 0.2612, 0.8495, 0.4072], ["O", 0.0516, 0.3141, 0.4266], ["Si", 0.9153, 0.3506, 0.1777], ["O", 0.2905, 0.0694, 0.4204], ["O", 0.8817, 0.3747, 0.0453], ["Si", 0.4464, 0.4565, 0.2244], ["Hf", 0.1378, 0.1672, 0.4207], ["O", 0.8915, 0.4117, 0.7953], ["O", 0.5481, 0.2153, 0.704], ["O", 0.6857, 0.6189, 0.175], ["O", 0.6814, 0.4908, 0.7869], ["O", 0.4746, 0.5457, 0.4987], ["O", 0.5862, 0.7833, 0.4498], ["Si", 0.9185, 0.7137, 0.6604], ["Hf", 0.2025, 0.3454, 0.1947], ["O", 0.0881, 0.9792, 0.0607], ["Si", 0.9273, 0.9577, 0.3564], ["O", 0.4461, 0.2772, 0.8979], ["O", 0.0994, 0.9655, 0.8176], ["O", 0.1886, 0.2019, 0.2617], ["O", 0.8188, 0.956, 0.4437], ["Hf", 0.4214, 0.1832, 0.4564], ["O", 0.2181, 0.2917, 0.8038], ["O", 0.432, 0.912, 0.2564], ["O", 0.2028, 0.3094, 0.032], ["O", 0.4307, 0.0075, 0.8284], ["Si", 0.1836, 0.232, 0.9211], ["O", 0.6954, 0.8221, 0.8332], ["O", 0.3699, 0.1165, 0.6326], ["O", 0.1389, 0.0793, 0.586], ["Hf", 0.5086, 0.0572, 0.2001], ["O", 0.5352, 0.6799, 0.6982], ["O", 0.6562, 0.0067, 0.2758], ["Hf", 0.6523, 0.9407, 0.4434], ["O", 0.1004, 0.7619, 0.0111], ["O", 0.6304, 0.1635, 0.1132], ["Si", 0.5931, 0.5783, 0.08], ["O", 0.4557, 0.1774, 0.295], ["O", 0.0439, 0.3946, 0.1984], ["O", 0.2549, 0.1144, 0.9265], ["O", 0.7698, 0.2709, 0.6868], ["O", 0.3315, 0.6995, 0.2992], ["O", 0.4344, 0.0602, 0.0474], ["Hf", 0.3116, 0.4517, 0.527], ["O", 0.4473, 0.3482, 0.1395], ["O", 0.826, 0.4244, 0.2554], ["O", 0.8963, 0.8534, 0.6607], ["O", 0.9783, 0.6842, 0.5428], ["O", 0.6729, 0.0796, 0.7926], ["Hf", 0.9416, 0.2484, 0.7643], ["Si", 0.3211, 0.8382, 0.2732], ["Hf", 0.5541, 0.2877, 0.0209], ["Si", 0.3539, 0.0184, 0.9431], ["O", 0.3245, 0.4474, 0.2899], ["O", 0.2215, 0.8536, 0.1825], ["Hf", 0.7509, 0.5518, 0.3142], ["Si", 0.2427, 0.7053, 0.4087], ["O", 0.0442, 0.2003, 0.9026], ["Hf", 0.785, 0.4609, 0.6498], ["O", 0.5433, 0.0636, 0.4998], ["Hf", 0.9592, 0.7287, 0.9237], ["O", 0.0142, 0.0577, 0.3909], ["O", 0.9948, 0.8382, 0.3758], ["O", 0.036, 0.287, 0.6418], ["Hf", 0.4702, 0.7231, 0.5556], ["O", 0.4222, 0.8858, 0.6076], ["O", 0.8837, 0.6446, 0.3474], ["Hf", 0.7758, 0.943, 0.7596], ["O", 0.6363, 0.4478, 0.0371], ["O", 0.9201, 0.4516, 0.5541], ["O", 0.8303, 0.6136, 0.9396], ["O", 0.9091, 0.0749, 0.7529], ["O", 0.5619, 0.4619, 0.3124], ["O", 0.3728, 0.4117, 0.6729], ["Si", 0.9907, 0.7063, 0.4084], ["O", 0.6642, 0.9361, 0.6269], ["O", 0.2822, 0.2897, 0.4808], ["O", 0.5817, 0.6503, 0.9656], ["Si", 0.1749, 0.8724, 0.0539], ["Si", 0.0414, 0.3863, 0.5417], ["Hf", 0.991, 0.028, 0.9368], ["O", 0.4703, 0.5662, 0.1433], ["O", 0.8988, 0.8805, 0.8991], ["O", 0.1587, 0.8583, 0.6079], ["O", 0.6931, 0.4831, 0.4857], ["O", 0.8828, 0.9687, 0.2276], ["O", 0.8005, 0.639, 0.6764], ["Si", 0.6694, 0.2179, 0.7704]]}, "structure_after_r2scan": {"lattice_angstrom": [[11.764, -0.395, -0.106], [-0.395, 11.704, -0.115], [-0.106, -0.115, 11.761]], "sites_fractional": [["O", 0.1556, 0.4647, 0.5625], ["O", 0.8446, 0.0718, 0.9984], ["O", 0.6875, 0.2777, 0.8985], ["O", 0.2912, 0.917, 0.9889], ["O", 0.1114, 0.6544, 0.3822], ["O", 0.5154, 0.3296, 0.495], ["Hf", 0.3794, 0.2637, 0.7416], ["Hf", 0.6529, 0.6567, 0.814], ["Si", 0.564, 0.452, 0.4591], ["Hf", 0.7825, 0.4465, 0.9325], ["Hf", 0.5147, 0.026, 0.6819], ["Hf", 0.2683, 0.9663, 0.5507], ["Hf", 0.796, 0.0877, 0.1539], ["O", 0.3044, 0.6476, 0.5113], ["O", 0.8989, 0.2174, 0.1981], ["O", 0.9983, 0.6989, 0.7646], ["Hf", 0.0387, 0.9811, 0.6611], ["O", 0.2662, 0.8428, 0.4073], ["O", 0.0482, 0.3017, 0.4379], ["Si", 0.9178, 0.3528, 0.1755], ["O", 0.2873, 0.0648, 0.4134], ["O", 0.8834, 0.3828, 0.0454], ["Si", 0.4515, 0.4481, 0.2256], ["Hf", 0.1407, 0.1667, 0.414], ["O", 0.8913, 0.4176, 0.8018], ["O", 0.5493, 0.2133, 0.7058], ["O", 0.6932, 0.61, 0.1737], ["O", 0.6803, 0.483, 0.7847], ["O", 0.48, 0.5468, 0.4997], ["O", 0.5728, 0.7898, 0.4473], ["Si", 0.9144, 0.7222, 0.6585], ["Hf", 0.2007, 0.3538, 0.1921], ["O", 0.086, 0.978, 0.0603], ["Si", 0.9233, 0.9487, 0.3517], ["O", 0.4468, 0.2836, 0.894], ["O", 0.1004, 0.9855, 0.8105], ["O", 0.1839, 0.2086, 0.2549], ["O", 0.8184, 0.9402, 0.4411], ["Hf", 0.4247, 0.1784, 0.4563], ["O", 0.226, 0.2814, 0.8005], ["O", 0.429, 0.9106, 0.2462], ["O", 0.2085, 0.3315, 0.0276], ["O", 0.4159, 0.0277, 0.8268], ["Si", 0.188, 0.2415, 0.9234], ["O", 0.6935, 0.8194, 0.8367], ["O", 0.371, 0.1133, 0.6252], ["O", 0.1449, 0.0885, 0.58], ["Hf", 0.5173, 0.0566, 0.2004], ["O", 0.5361, 0.6793, 0.6983], ["O", 0.6576, 0.0094, 0.2812], ["Hf", 0.6519, 0.9435, 0.4459], ["O", 0.1054, 0.7631, 0.0048], ["O", 0.6431, 0.1607, 0.1171], ["Si", 0.5962, 0.5689, 0.0785], ["O", 0.4691, 0.1716, 0.2988], ["O", 0.0467, 0.4044, 0.2025], ["O", 0.2489, 0.125, 0.9493], ["O", 0.7711, 0.2666, 0.693], ["O", 0.3168, 0.6959, 0.2865], ["O", 0.4465, 0.0925, 0.0416], ["Hf", 0.3157, 0.4475, 0.5272], ["O", 0.4518, 0.336, 0.1448], ["O", 0.8243, 0.4103, 0.2561], ["O", 0.8888, 0.8588, 0.6614], ["O", 0.968, 0.6922, 0.5401], ["O", 0.6668, 0.0758, 0.7946], ["Hf", 0.9386, 0.2549, 0.7765], ["Si", 0.3155, 0.8362, 0.2699], ["Hf", 0.5476, 0.271, 0.0234], ["Si", 0.3514, 0.0385, 0.9469], ["O", 0.3311, 0.444, 0.2916], ["O", 0.2117, 0.8588, 0.1872], ["Hf", 0.7507, 0.5368, 0.3105], ["Si", 0.2414, 0.6984, 0.4033], ["O", 0.0467, 0.2096, 0.9094], ["Hf", 0.7894, 0.4602, 0.6533], ["O", 0.5433, 0.063, 0.5035], ["Hf", 0.9598, 0.7315, 0.92], ["O", 0.0113, 0.053, 0.3908], ["O", 0.9942, 0.8345, 0.3642], ["O", 0.034, 0.2888, 0.6558], ["Hf", 0.4678, 0.7253, 0.5596], ["O", 0.4113, 0.8834, 0.6115], ["O", 0.8838, 0.6351, 0.3429], ["Hf", 0.7716, 0.9436, 0.7625], ["O", 0.6337, 0.4393, 0.0364], ["O", 0.9252, 0.4462, 0.5617], ["O", 0.8243, 0.6171, 0.935], ["O", 0.9066, 0.0787, 0.7547], ["O", 0.565, 0.4588, 0.3172], ["O", 0.3785, 0.4124, 0.6722], ["Si", 0.9884, 0.7058, 0.4067], ["O", 0.659, 0.9359, 0.6282], ["O", 0.2871, 0.2848, 0.4763], ["O", 0.5835, 0.6396, 0.9651], ["Si", 0.1744, 0.8786, 0.0563], ["Si", 0.0419, 0.3803, 0.5502], ["Hf", 0.9963, 0.0316, 0.9359], ["O", 0.4755, 0.5566, 0.1443], ["O", 0.904, 0.8797, 0.895], ["O", 0.1394, 0.8683, 0.6028], ["O", 0.6986, 0.4842, 0.4884], ["O", 0.8762, 0.9622, 0.2241], ["O", 0.7979, 0.6388, 0.6775], ["Si", 0.6694, 0.2144, 0.7746]]}, "run_times": ["r²SCAN and HSE06 on the channel's crystal in our DFT code (8 atoms): 64 s on 16 vCPUs (AMD EPYC).", "melt, quench and vibrations of the glass with PET-MAD, 6 runs (105 atoms): 1,187 to 1,259 s each on 4 vCPUs (Intel Xeon).", "r²SCAN relaxation of the glass in our DFT code, 6 runs (105 atoms): 178 to 429 s each on 16 vCPUs (AMD EPYC, Intel Xeon).", "levels of the glass in our DFT code, once with HSE06 and twice with dielectric-dependent PBE0, 6 runs (105 atoms): 356 to 573 s each on 16 vCPUs (AMD EPYC, Intel Xeon).", "melt and quench of the insulator on the channel with PET-MAD, 10 runs (259 atoms): 1,084 to 1,282 s each on 16 vCPUs (AMD EPYC).", "r²SCAN relaxation of the stack in our DFT code, 10 runs (259 atoms): 357 to 1,014 s each on 16 vCPUs (AMD EPYC, Intel Xeon)."]}